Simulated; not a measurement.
{"formula": "AgZnCo2F8", "space_group": "Cmmm", "property": "magnetic ordering temperature, exchange couplings and magnons", "method": {"name": "r²SCAN+U (U = 2.3 eV on Co) fit to collinear orders' energies, with a classical Monte Carlo", "program": "The DFT code and UppASD 6.0.2", "known_error": "On oxides and fluorides with a U it was mostly too low, and came within a quarter of the measured ordering temperature for 7 of 9 in our first test but only 1 of 11 in a second, where it gave 0.1 to 2 times the measured one, and it was far too high for a ferromagnetic iodide."}, "notes": ["These values belong to the calculated collinear order, which may well not be the real one, and another order would have others.", "The couplings are from the energies of collinear orders, with the relaxed crystal held. 25 runs were made, in cells of up to 24 atoms. The k-meshes have 54 to 108 points. The order's distortion, which is averaged out of the structure, is left out of these runs too. It lowers the calculated order, so the model can understate that order's stability and its ordering temperature.", "The model leaves out anisotropy, which can hold a collinear order against a small gain.", "The Curie–Weiss temperature is much rougher than an ordering temperature, and can have the wrong sign where couplings compete.", "A coupling's neighbours are the number of such pairs that an atom of its first site has, on average.", "With a U the couplings and magnons may still be too strong. Classical spins order too low, which can hide that in the temperature.", "The remaining notes are on the crystal's structure and ground state.", "r²SCAN+U can choose the wrong magnetic order, or give one to a crystal that really has none."], "caution": "Some of these results are doubtful; see the notes after them.", "values": {"neel_temperature_K": null, "mean_field_temperature_K": null, "curie_weiss_temperature_K": -45, "model_keeps_the_order": false, "magnon_bandwidth_meV": null, "mean_spins_with_what_they_induce_μB": {"Ag": 1.0, "Co": 3.0}, "chief_couplings": [{"pair": "Co–Co", "distance_Å": 3.18, "neighbours": 1, "spins": "parallel", "J_meV": 0.59}, {"pair": "Co–Co", "distance_Å": 3.43, "neighbours": 1, "spins": "parallel", "J_meV": -6.45}, {"pair": "Co–Co", "distance_Å": 5.7, "neighbours": 4, "spins": "half opposed", "J_meV": -0.11}, {"pair": "Co–Co", "distance_Å": 6.65, "neighbours": 2, "spins": "opposed", "J_meV": -1.19}, {"pair": "Co–Co", "distance_Å": 7.48, "neighbours": 2, "spins": "opposed", "J_meV": -0.5}, {"pair": "Ag–Co", "distance_Å": 3.74, "neighbours": 4, "spins": "half opposed", "J_meV": -4.94}, {"pair": "Ag–Co", "distance_Å": 3.77, "neighbours": 4, "spins": "half opposed", "J_meV": 3.0}, {"pair": "Ag–Co", "distance_Å": 5.94, "neighbours": 4, "spins": "half opposed", "J_meV": 0.25}, {"pair": "Ag–Ag", "distance_Å": 6.65, "neighbours": 2, "spins": "opposed", "J_meV": -3.0}]}, "structure": {"cell": {"a": 6.71, "b": 6.651, "c": 6.611}, "sites": [["Ag", "2a", 0, 0, 0], ["Zn", "2d", 0, 0, 0.5], ["Co", "4l", 0, 0.5, 0.2594], ["F", "4i", 0, 0.3155, 0], ["F", "4j", 0, 0.3037, 0.5], ["F", "8o", 0.206, 0, 0.2743]], "relaxed_in": "r²SCAN+U (U = 2.3 eV on Co)", "starting_structure": "a calculated one from the Alexandria database"}, "ground_state": {"method": "r²SCAN+U", "program": "dft", "energy_above_hull_meV_per_atom": 30, "magnetic_order": "antiferromagnetic"}, "notes_on_the_results": {"notes": ["They are fitted to E = −Σ J e·e over pairs of unit vectors, so a positive J favours parallel spins. There are 16 couplings, out to 7.5 Å, which take in those of longer bonds. Of the couplings, 7 are too small to tell from none, and taken as none. The fit has no separate term for 3 bonds within that reach, the shortest at 6.71 Å, so their couplings are either missing or taken in by others. The fit misses the energies by 0.17 meV per spin, where those energies span 22 meV per spin. Divalent silver is like divalent copper, for which KCuF₃ came out over four times too warm, and it has hardly been tested here. One of the orders lies 6.8 meV per spin below the calculated order.", "All of one atom's couplings add up to: Ag +5.99, Co −2.48 meV. In such a sum each counts as positive where it favours this order. In the model, parallel spins lie 6.6 meV per spin above this order, with the structure held.", "Cooled in UppASD, the model ends in a spiral or canted state, 7.0 meV per spin below this order. That gain is 97.6% of the cooled state's energy. In that state the Ag–Co pairs at 3.74 Å that are parallel in this order have a mean cosine of −0.74, and the Ag–Co pairs at 3.77 Å that are opposed in this order have a mean cosine of +0.97.", "In a classical Monte Carlo (UppASD) the cooled state orders at 31 K, against 63 K in mean field. Since that state isn't the collinear order that was calculated, neither of its temperatures is given as a value.", "With the same couplings, quantum spins that all had one S would have mean-field and Curie–Weiss temperatures (S + 1)/S times as large as these classical ones. But the model's moments differ in size, and if the real spins do too, no such factor holds.", "The remaining notes are on the crystal's structure and ground state.", "In its magnetic order, a distortion shifts atoms by up to 0.01 Å, which is averaged out in the structure that is given.", "The crystal has moments on Ag, which has no U, and in our tests on such compounds the gap in r²SCAN+U was typically a third of HSE06's."]}, "run_times": {"this_property": ["r²SCAN+U single point, 18 runs (24 atoms, spin-polarised): from 18 s (54 k-points) to 50 s (72 k-points) on 16 vCPUs, summing to 8.9 min.", "r²SCAN+U single point, 7 runs (spin-polarised): from 38 s (12 atoms, 108 k-points) to 1.9 min (24 atoms, 54 k-points) on 4 vCPUs (AMD EPYC), summing to 8.1 min.", "UppASD, classical Heisenberg Monte Carlo temperature scan with the model's ground state (6 spins and 46 couplings per cell, supercells of some thousands of spins): 72 s on 16 vCPUs (AMD EPYC).", "Together these used 3.2 vCPU-hours."]}}